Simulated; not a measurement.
{"formula": "ZnCr2S4", "space_group": "Fd-3m", "property": "the optical frequencies, with the atoms that move in each", "method": {"name": "lattice dynamics at Γ, starting from the crystal as relaxed in vdW-DF-cx", "program": "VASP 6.6.1", "run_in": "vdW-DF-cx", "as_run": ["VASP calculated the vibrations at Γ from displacements in vdW-DF-cx, for the relaxed crystal, in its magnetic order and averaged over that order's domains."], "in_general": "The harmonic frequencies at the zone centre of the primitive cell are calculated in the ground state's own method and magnetic order, for a metal or an insulator. They leave out the longitudinal shift, anharmonicity and the rest of the zone, so they can't show that a crystal is stable. Against 15 or more crystals' measurements, r²SCAN's and HSE06's highest frequency was typically 2 or 3% off, more if soft. Our DFT code gives the force constants, or VASP the forces on displaced atoms, from which our own scripts take them. The scripts impose the crystal's symmetry and the acoustic sum rule, and find the modes."}, "values": {"lowest_optical_vibration_at_Γ_in_cm⁻¹": 112, "highest_vibration_at_Γ_without_the_longitudinal_shift_in_cm⁻¹": 386}, "structure": {"origin_choice": 2, "cell": {"a": 9.899}, "sites": [["Zn", "8a", 0.125, 0.125, 0.125], ["Cr", "16d", 0.5, 0.5, 0.5], ["S", "32e", 0.2597, 0.2597, 0.2597]], "relaxed_in": "vdW-DF-cx", "starting_structure": "a measured one from the Crystallography Open Database"}, "notes_on_the_results": {"notes": ["VASP calculated the vibrations at Γ from displacements in vdW-DF-cx, for the relaxed crystal, in its magnetic order and averaged over that order's domains.", "Optical vibrations at Γ in cm⁻¹, each with the element that has the largest share of its kinetic energy: 112 (×3, 44% Zn), 131 (×3, 87% Zn), 133 (×3, 56% Cr), 190 (×2, 74% Cr), 241 (×3, 52% Cr), 245 (×3, 100% S), 257 (×2, 100% S), 266 (81% Cr), 289 (×3, 96% S), 308 (×3, 56% S), 312 (×2, 74% S), 330 (×3, 52% Cr), 353 (×3, 91% S), 378 (×3, 66% S), 383 (81% S), 386 (100% S). In a polar crystal these are the transverse frequencies.", "Each element's frequency in cm⁻¹, if one of its atoms moved in every primitive cell, all in step, with the other atoms held, as a root mean square over sites and directions: Zn 170, Cr 250 and S 289. The root mean square of all the frequencies at Γ, with the three acoustic ones as zero, is 264 cm⁻¹."]}, "run_times": {"this_calculation": ["VASP, vdW-DF-cx forces in one displaced cell for Γ phonons, 16 runs (28 atoms, 96 k-points, spin-polarised): 13 to 45 min each on 16 vCPUs, summing to 7.1 h."]}}